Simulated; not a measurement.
{"formula": "RbIF2", "space_group": "R-3m", "property": "Bader charges", "method": {"name": "r²SCAN, with Bader's analysis of the density", "program": "our DFT code", "known_error": "In our tests on over 100 crystals, our DFT code's and VASP's mean charges of an element differed by 0.01 e in the median, and by about 0.3 e at most, in perchlorates, where our DFT code's match a calculation with all the electrons."}, "notes": ["A Bader charge is not an oxidation state: in a salt it's usually smaller, and in an alloy it also counts how the atoms share the space.", "Our own script averages the atoms' charges, and gives any maximum of the density on a bond between two like atoms of a non-metal or metalloid to those atoms.", "The values leave out spin–orbit coupling.", "The remaining notes are on the crystal's structure and ground state.", "The gap of a halide in r²SCAN is typically 25 to 35% too narrow, by our tests.", "With spin–orbit coupling a gap in r²SCAN is usually too narrow, so it needn't be nearer the real one than the gap without."], "values": {"mean_charges_e": {"Rb": 0.92, "I": 0.55, "F": -0.74}, "mean_basin_volumes_Å3": {"Rb": 27.7, "I": 47.7, "F": 16.9}}, "structure": {"cell": {"a": 4.668, "c": 18.312}, "sites": [["Rb", "3a", 0, 0, 0], ["I", "3b", 0, 0, 0.5], ["F", "6c", 0, 0, 0.3849]], "relaxed_in": "r²SCAN", "starting_structure": "a calculated one from the Open Quantum Materials Database"}, "ground_state": {"method": "r²SCAN", "program": "our DFT code", "energy_above_hull_meV_per_atom": 25, "magnetic_order": "none"}, "notes_on_the_results": {"notes": ["The basins leave out 5% of the cell, where the density is under 0.001 electrons per bohr³."]}, "run_times": {"this_property": ["Our DFT code, r²SCAN single point with Bader charges (4 atoms, 320 k-points): 6 s on 4 vCPUs (Intel Xeon)."]}}